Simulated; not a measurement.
{"property": "core-level binding energies and their shifts (XPS)", "surface": "bare Ru(0001)", "species": "BMe3 (trimethylborane), adsorbed whole. 3 of its H are each bonded to 1 Ru of the surface; 3 of its C are each bonded to 1 Ru of the surface; its B is bonded to 3 Ru of the surface.", "structure_from": "r²SCAN+rVV10 in our DFT code relaxed it, after a search with a learned potential. It's the lowest structure found in which the adsorbate stays whole, and its reactions, which may lead lower, weren't searched for. In that functional it lies at -1.37 eV from the clean slab and the free adsorbate.", "series": ["Core levels after adsorption of compounds of B on bare Ru(0001), changing the ligands", "Core levels after adsorption of the compounds MMe3 on bare Ru(0001), changing the central atom M", "Core levels after adsorption of BMe3 on the close-packed faces of bare metals, changing the metal", "Core levels after adsorption of BMe3 on the metals, nitrides and oxides that meet in selective deposition, changing the surface", "Core levels after adsorption of BMe3 on Ru(0001), changing how the surface is ended"], "slab": "The slab was cut from the bulk crystal, with 4 atomic layers. The lowest 2 are held at the bulk's places. Here its cell has 64 Ru, B, 3 C and 9 H in all, on 1.01 nm², which makes 0.99 of the added species per nm².", "definition": "A binding energy is the energy that takes one electron out of that atom's core shell, with the other electrons relaxed and the nuclei held, as in the main line of an X-ray photoelectron spectrum (XPS). It counts from the Fermi level. For a shift from a gas, the clean face's work function is added. A shift is this line less the other, so that a positive one is a higher binding energy. Its initial-state part is the change in the depth of the shell's Kohn–Sham level without a hole, and its final-state part is the rest, which is negative where the hole is better screened. Satellites, multiplets and vibrations are left out.", "method": "Plane-wave PAW DFT in VASP 6.6.1, in r²SCAN, RPBE and PBEsol, all on that one structure, with a cutoff of 450 eV, real-space projectors, Gaussian smearing of 0.15 eV, a shifted 3×3 mesh, and the Coulomb kernel cut off across the vacuum. The PAW files are Ru, B, C and H. Each energy is the difference of two self-consistent total energies, with and without the hole (ΔSCF). The hole is spherical and has no spin, and the rest of the core is frozen. The runs have no spin. The electron goes to the Fermi level. Our own classical correction, for a charge and its mirror image with the calculated dipole, takes out the repulsion of the hole's periodic images. Charges are Bader's, from critic2, and count the hole's own. They're only a rough guide to a shift, since a hole makes its atom's basin swell, and the border between two atoms of one element moves easily. So a species' gain of Bader electrons overstates what the hole draws from the slab, most of all where its atom is bonded to the surface. A bond here is a distance within about 0.4 Å of the sum of two covalent radii.", "scale": "The calculation gives only differences, so each functional is made to match one measured line of each element, which no shift depends on: B 1s at 199.98 eV in BCl3 gas (as given by Beach, 1985); C 1s at 290.84 eV in CH4 gas (as given by Wang and Chong, 2025); Ru 3d5/2 at 280 eV from the Fermi level in ruthenium (as given by the X-Ray Data Booklet).", "known_errors": "Our lab check was on faces of metals, clean and with atoms or small molecules. r²SCAN missed 19 measured shifts of the substrate's own top atoms by 0.07 eV on average, or 20% of their mean size (RPBE by 0.06 eV and PBEsol by 0.06 eV), and by 0.1 at most, and had the right sign in 15 of the 15 of 0.2 eV or more. It missed 34 binding energies by 0.20 eV on average, or 0.05% (RPBE by 0.26 eV and PBEsol by 0.27 eV), and by 0.7 at most. In a change of those from one species or surface to another it missed by 0.29 eV, or 23% of the changes' mean size. That met our own marks. It had no case like this one, with such a species on this sort of substrate, so these values' errors may be larger. On the molecules by which we chose the PAW files, r²SCAN's shifts differed on average from those of all-electron PySCF, whose whole core relaxes, by 0.10 eV for B (3%; 5 molecules; 0.12 eV in the final-state part alone), 0.05 eV for C (1%; 10 molecules; 0.03 eV in the final-state part alone) and 0.34 eV for Ru (5%; 3 molecules; 0.07 eV in the final-state part alone). In tests on Al, Cu or Ru, a line moved by 0.02 eV on average and 0.07 at most with the holes twice as far apart, at the same coverage (6 holes, in PBEsol); by 0.01 eV on average and 0.02 at most with a finer k-mesh (6 holes, in PBEsol); by 0.04 eV on average and 0.14 at most with a cutoff of 600 eV and exact projectors (6 holes, in r²SCAN). At the top of a tall species the holes' distance moved one by 0.11 eV. No thicker slab of a metal was tested. No shift of a surface species from a free molecule was checked against measurements, and such a one also has the error of the face's vacuum level. The lines are for this coverage, and include the field of the species in the other cells. In three PBEsol tests outside metals, a quarter of the coverage moved a line by 0.14 to 0.37 eV, or 14 to 27% of the species' change to the vacuum level. A line also depends on its structure: bonds 0.02 Å shorter moved one molecule's Hf 4f by 0.22 eV.", "substrate": {"about": "Its own lines are of a hole in a supercell of 96 atoms of the bulk crystal, at the slab's calculated lattice. The scales' crystals have lattices of their own, so even a pure metal's line can differ a little from the one that sets its scale.", "binding_energy_eV": {"Ru 3d5/2": {"r²SCAN": 279.99, "RPBE": 280.0, "PBEsol": 279.99}}, "clean_face's_work_function_eV": {"r²SCAN": 5.05, "RPBE": 4.87, "PBEsol": 5.17}, "work_function_with_the_species_in_r²SCAN_eV": 4.24}, "lines": [{"line": "B 1s", "atom": "B1", "which_is": "B in BMe3, bonded to 3 C, and to 3 Ru of the surface", "atoms_like_it_with_itself": 1, "bond_lengths_ang": {"C": [1.62, 1.62, 1.62], "surface Ru": [2.53, 2.53, 2.53]}, "height_over_the_clean_face's_outermost_heavy_atom_ang": 2.0, "binding_energy_eV": {"r²SCAN": 188.68, "RPBE": 189.01, "PBEsol": 188.96}, "shifts": [{"from": "free BMe3's B bonded to 3 C", "eV": {"r²SCAN": -2.19, "RPBE": -2.29, "PBEsol": -2.03}, "initial-state_part_in_r²SCAN_eV": 1.59, "final-state_part_in_r²SCAN_eV": -3.78}], "in_r²SCAN": {"bader_charge_without_and_with_the_hole_e": [1.69, -0.06], "species'_gain_of_bader_electrons_with_the_hole": 0.91, "correction_for_the_hole's_images_already_included_eV": -0.01}}, {"line": "C 1s", "atom": "C2", "which_is": "C in BMe3, bonded to 3 H and B, and to Ru of the surface", "atoms_like_it_with_itself": 3, "bond_lengths_ang": {"H": [1.09, 1.09, 1.16], "B": [1.62], "surface Ru": [2.38]}, "height_over_the_clean_face's_outermost_heavy_atom_ang": 2.4, "binding_energy_eV": {"r²SCAN": 283.68, "RPBE": 283.71, "PBEsol": 283.7}, "shifts": [{"from": "free BMe3's C bonded to 3 H and B", "eV": {"r²SCAN": -1.16, "RPBE": -1.3, "PBEsol": -1.07}, "initial-state_part_in_r²SCAN_eV": 1.91, "final-state_part_in_r²SCAN_eV": -3.07}], "in_r²SCAN": {"bader_charge_without_and_with_the_hole_e": [-0.73, -1.37], "species'_gain_of_bader_electrons_with_the_hole": 0.58, "correction_for_the_hole's_images_already_included_eV": -0.02}}, {"line": "Ru 3d5/2", "atom": "Ru3", "which_is": "surface Ru bonded to H and 9 Ru, and to C and B of the species", "atoms_like_it_with_itself": 3, "bond_lengths_ang": {"H": [1.88], "Ru": "2.61 to 2.75", "species C": [2.38], "species B": [2.53]}, "height_over_the_clean_face's_outermost_heavy_atom_ang": 0.1, "binding_energy_eV": {"r²SCAN": 279.79, "RPBE": 279.81, "PBEsol": 279.83}, "shifts": [{"from": "the substrate's own line", "eV": {"r²SCAN": -0.2, "RPBE": -0.19, "PBEsol": -0.17}, "initial-state_part_in_r²SCAN_eV": -0.17, "final-state_part_in_r²SCAN_eV": -0.03}], "in_r²SCAN": {"bader_charge_without_and_with_the_hole_e": [0.05, -0.23], "correction_for_the_hole's_images_already_included_eV": 0.0}}], "agreement_of_the_functionals": {"shifts_whose_sign_they_agree_on": 3, "shifts_whose_sign_they_disagree_on": 0, "their_mean_span": "0.18 eV, or 15% of the shifts' mean size"}, "clean_face's_top_atoms'_binding_energies_in_r²SCAN_eV": ["Ru bonded to 9 Ru, 0.0 Å deep: 279.65", "Ru bonded to 12 Ru, 2.0 Å deep: 280.16"], "structure": {"about": "In Å, with z along the outward normal. The atoms with lines are numbered, and the rest of the species and the slab's nearest atoms follow.", "cell_ang": [[10.788, 0.0, 0.0], [-5.394, 9.343, 0.0], [0.0, 0.0, 20.0]], "atoms": ["B1 0.00 0.00 0.00", "C2 -0.13 -1.56 0.41", "Ru3 -1.37 0.79 -1.97", "C 1.42 0.67 0.41", "H 2.13 1.25 -0.30", "H 2.10 -0.06 0.84", "H 1.24 1.49 1.11", "C -1.29 0.89 0.41", "H -2.14 1.23 -0.30", "H -1.91 0.33 1.11", "H -1.00 1.85 0.85", "H -1.11 -1.80 0.83", "H 0.66 -1.82 1.12", "H 0.03 -2.47 -0.30", "Ru 0.00 -1.59 -1.97", "Ru 1.38 0.79 -1.97", "Ru -2.69 1.55 -4.09", "Ru -1.34 -0.78 -4.07", "Ru 0.00 1.55 -4.07", "Ru -4.02 5.43 -2.05", "Ru 2.71 3.14 -2.05", "Ru -4.07 0.77 -2.05", "Ru -2.71 3.14 -2.05", "Ru -6.71 0.78 -2.05", "Ru 4.03 5.42 -2.05", "Ru 0.01 3.16 -2.05", "Ru -2.74 -1.58 -2.05", "Ru -2.66 7.76 -2.05"]}, "run_times": ["the ground state of a slab in VASP, in PBEsol and then RPBE and then r²SCAN (77 atoms): 1,233 s on 16 vCPUs (AMD EPYC).", "a core hole of a slab in VASP, in PBEsol and then RPBE and then r²SCAN, 3 runs (77 atoms): 1,596 to 1,750 s each on 16 vCPUs (AMD EPYC)."]}